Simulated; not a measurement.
{"formula": "CePuO5", "space_group": "C2/c", "property": "effective masses", "method": {"name": "r²SCAN without spin–orbit coupling or phonons, as the bare bands' conductivity masses, averaged over each edge's carriers at 300 K", "program": "The DFT code and BoltzTraP2 26.3.1"}, "notes": ["A carrier's mass is the harmonic mean over directions.", "The distance to the next band is the least at one k-point, among the states within 0.1 eV of the edge.", "A density-of-states mass is that of one band with both spins which would hold as many carriers.", "The moments are held in their order, which a real crystal may have lost at 300 K. Another order, even of nearly the same energy, can halve or double a heavy mass.", "In reality an actinide's 5f bands are much changed by spin–orbit coupling and by correlation, which are left out, so the figures for any edge that is made of them are only a rough guide.", "Coordinates of k are in the reciprocal axes of the conventional cell.", "The remaining notes are on the crystal's structure and ground state.", "A partly filled 5f shell has several states in r²SCAN, and a calculation can end in one that is up to 0.1 eV per atom above the lowest, with another gap and another ranking of the magnetic orders.", "r²SCAN puts the filled 5f levels of plutonium too high and the empty ones too low, so the real gap may be much wider than r²SCAN's, as it was by 1.5 to 2 eV in our tests of three dioxides.", "With spin–orbit coupling a gap in r²SCAN is usually too narrow, so it needn't be nearer the real one than the gap without.", "r²SCAN can choose the wrong magnetic order, or give one to a crystal that really has none."], "caution": "Some of these results are doubtful; see the notes after them.", "structure": {"cell": {"a": 9.355, "b": 6.757, "c": 7.864, "beta": 116.06}, "sites": [["Ce", "4e", 0, 0.4678, 0.25], ["Pu", "4a", 0, 0, 0], ["O", "4e", 0, 0.1308, 0.25], ["O", "8f", 0.0147, 0.3132, 0.9557], ["O", "8f", 0.2202, 0.0191, 0.6155]], "relaxed_in": "r²SCAN", "starting_structure": "a calculated one from the Alexandria database"}, "values": {"electron_mass_mₑ": 11, "electron_masses_by_direction_mₑ": {"along b": 4.9, "at 4° from [10−1]": 28, "at 7° from [101]": 38}, "electron_density_of_states_mass_mₑ": 13, "effective_density_of_conduction_states_at_300_K_per_cm3": 1.2e+21, "conduction_bottom_at": "near k = (0.59, 0.48, −0.25)", "distance_to_the_next_conduction_band_of_its_spin_eV": 0.0, "distance_to_the_conduction_bottom_of_the_other_spin_eV": 0.3, "hole_mass_mₑ": 3.8, "hole_masses_by_direction_mₑ": {"at 8° from c": 2.8, "along b": 3.0, "at 8° from the normal to the bc plane": 11}, "hole_density_of_states_mass_mₑ": 2.4, "effective_density_of_valence_states_at_300_K_per_cm3": 9.1e+19, "valence_top_at": "zone-boundary point k = (1, 0, 0)", "distance_to_the_next_valence_band_of_its_spin_eV": 0.17, "distance_to_the_valence_top_of_the_other_spin_eV": 0.99}, "ground_state": {"method": "r²SCAN", "program": "dft", "energy_above_hull_meV_per_atom": 128, "magnetic_order": "ferromagnetic", "kind_of_order_is_decided_in_this_method": false}, "notes_on_the_results": {"notes": ["HSE06 puts the conduction bottom at zone-boundary point k = (0.5, 0.5, 0), so the electrons' masses may differ from these.", "The gap of these bands, 0.75 eV, is well under HSE06's, 2.28, so their edges may be other states than the real ones, or have other shapes.", "The conduction band may be cerium's 4f, which r²SCAN misplaces.", "The remaining notes are on the crystal's structure and ground state.", "The ground state's moments on plutonium are the spins alone, without the orbital moments that spin–orbit coupling brings. The real moments on plutonium, and their order, may be quite different, or they may vanish.", "The magnetic order is undecided, since the lowest states are too close to rank with confidence.", "The gap depends on the order: in r²SCAN and on the same k-points, another state, with opposed spins and no net moment, has a gap that is 0.08 eV wider."], "on_the_method": {"known_error": "We have no test on magnets or on bands as narrow as its electrons' and holes', whose masses depend strongly on the functional, and whose real carriers often hop as small polarons."}}, "run_times": {"this_property": ["r²SCAN single point with band energies, 6 runs (14 atoms, 192 k-points, spin-polarised): from 36 s (bands at 72 k-points) to 2.7 min (bands at 320 k-points) on 16 vCPUs, summing to 9.3 min.", "BoltzTraP2, band interpolation and Boltzmann transport (14 atoms, 21 bands, 357 irreducible k-points): 13 s on 4 vCPUs (Intel Xeon).", "Together these used 2.5 vCPU-hours."]}}